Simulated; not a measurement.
{"formula": "W3MoSe8", "space_group": "P-6m2", "property": "second-order optical susceptibility", "method": {"name": "r²SCAN perturbation theory to third order, for the electrons at low frequency with the ions held, on the structure from r²SCAN+rVV10", "program": "The DFT code, with our own scripts for the figures over directions", "known_error": "In our tests on CdTe, ZnGeP₂, GaAs and ZnO, whose gaps in r²SCAN are under 1.5 eV, the largest entries were 1.2, 1.2, 1.35 and 3.2 times those measured with infrared light (ZnO's by Zu et al., arXiv:2304.14532), and a smaller entry was far rougher."}, "notes": ["The response has local fields but no excitons, and keeps r²SCAN's own gap, which is about 1.2 eV on its k-mesh, though a mesh can miss the band edges.", "d is half of χ⁽²⁾, in Voigt's notation with x along a and z along c. Symmetry, and Kleinman's at low frequency, gives the entries that aren't listed, and all change sign in the inverted crystal.", "A powder's d is Kurtz and Perry's root mean square over orientations, which ignores phase matching. The largest d is a size, without its sign.", "Miller's ratio is the powder's d over the cube of the mean linear susceptibility.", "A direction in square brackets is a lattice vector's.", "The values leave out spin–orbit coupling."], "caution": "The crystal's structure or ground state is in some doubt; see the notes after the results.", "values": {"powder_d_pm_per_V": 4.1, "largest_d_with_pump_and_harmonic_polarised_alike_pm_per_V": 5.94, "light_polarised_for_that_d": "along [1 −1 0]", "d_pm_per_V": {"d22": 5.94}, "refractive_indices_for_light_polarised": {"across c": 3.848, "along c": 2.536}, "miller_ratio_pm_per_V": 0.003}, "structure": {"cell": {"a": 3.301, "c": 26.271}, "sites": [["W", "1a", 0, 0, 0], ["W", "2h", "1/3", "2/3", 0.2502], ["Mo", "1b", 0, 0, 0.5], ["Se", "2g", 0, 0, 0.1869], ["Se", "2g", 0, 0, 0.3136], ["Se", "2h", "1/3", "2/3", 0.0634], ["Se", "2h", "1/3", "2/3", 0.4369]], "relaxed_in": "r²SCAN+rVV10", "starting_structure": "an ordered model of a disordered alloy, made by putting other elements into a structure from the Materials Project or the Crystallography Open Database and relaxing it with the learned potential PET-OMat"}, "ground_state": {"method": "r²SCAN+rVV10", "program": "dft", "energy_above_hull_meV_per_atom": 1, "magnetic_order": "none"}, "notes_on_the_results": {"notes": ["The remaining notes are on the crystal's structure and ground state.", "At its size, the gap in r²SCAN+rVV10 is typically 20 to 40% too narrow, by our tests, and can be under half the real one."]}, "run_times": {"this_property": ["r²SCAN DFPT Raman tensors and χ⁽²⁾ with their ground state (12 atoms, 49 k-points, 392-point k-mesh for the density and further k-points of its own for the field's response): 4.7 min on 16 vCPUs (AMD EPYC)."]}}